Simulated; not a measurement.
{"material": "amorphous La₀.₆Zr₀.₄O₁.₇ on SiGe₃", "family": "amorphous insulators on silicon, germanium and other cubic channels", "design": {"channel": "SiGe3", "host": "La", "guest": "Zr", "share": 0.4, "nitrogen": 0}, "what": "one periodic stack of amorphous La₀.₆Zr₀.₄O₁.₇ and SiGe₃(001), with two interfaces", "formula": "La24Zr16Ge64O84Si24", "method": "A stack is periodic, with two abrupt interfaces on SiGe₃(001), and has no native oxide, interlayer, hydrogen or fixed charge. The insulator has just enough extra anions to take the electrons of the faces' cut bonds. The channel is an unstrained, ordered cell of eight atoms, and not a random alloy. The insulator was melted and quenched between the faces by the learned potential PET-MAD, with every mass set to 25 u, under restraints that keep the channel whole, its back bonds free of anions, the anions apart and the film unpolarised. Then r²SCAN relaxed it for up to about eight steps at one k-point, with the channel's inner planes held, and lined up the two sides by the potentials at their atoms. The insulator's edges are medians over 6 cells of the glass alone, which PET-MAD quenched and r²SCAN relaxed. They are from PBE0 with 1/ε∞ of exact exchange, in one snapshot of PET-MAD's zero-point and 300 K vibrations. The channel's edges are HSE06's at r²SCAN's lattice, with the valence edge raised as spin–orbit coupling raises r²SCAN's. The code is our DFT code, but for the channel's lattice and spin–orbit shift and the glass's ε∞, which are VASP's.", "check_against_measurements": {"summary": "This method failed its check, against internal photoemission from one group on 12 channels and photoemission from seven groups on silicon. Between channels, a change in the insulator's conduction edge over the channel's valence edge was 0.68 eV off (root mean square), where 0.5 was allowed and predicting no change gives 0.70. A change of insulator was 0.69 eV off for electrons, against 0.64, and 0.87 for holes, against 0.92. Without silica, both were about twice as far off as predicting no change. Against internal photoemission, the conduction edges of insulators other than silica lay 0.5 eV too low on silicon, on average, and 0.5 eV too high on germanium. Barriers for holes were 0.7 eV too high on average, and Al₂O₃'s and HfO₂'s on silicon 0.9 to 2.3 eV too high. Nine of the alloy channels weren't compared, SiGe among them. The channel's gap, which the barrier for electrons subtracts, is unchecked, as are the density, the permittivity and the bonds.", "properties": {}}, "caveats": ["The potential feels no long-range field, and it sets where the ions near the interface end up, and so the interface's dipole. Melting eight pairs again in r²SCAN moved their mean barriers by up to 0.7 eV, and the standard errors leave that out.", "A stack has a gap if r²SCAN gives it over 0.3 eV at its one k-point. The others are averaged in, and the mean is unsound if they are the majority.", "By our own rule, a cell is partly crystallised if its cations' strongest Bragg peak is over half a perfect crystal's. Glassy ones have 0.15 to 0.4 of it, and some lie between.", "The hybrid's gaps of these glasses can miss those of real films by about 2 eV either way. Silica's is 9.9 eV against a measured 8.9 (Afanas'ev and Stesmans, 2000)."], "this_stack": {"electron_barrier_ev": 2.15, "hole_barrier_ev": 2.585, "r2scan_gap_at_one_k_point_ev": 1.21}, "mean_of_all_stacks": {"electron_barrier_ev": 2.551, "hole_barrier_ev": 2.181, "percent_with_a_gap": 100.0}, "partly_crystallised": false, "strongest_bragg_peak_of_the_cations": 0.446, "mean_atom_of_the_channel_faces": {"bonds_to_insulator_anions": 2.062, "bonds_to_insulator_cations": 0.0, "bonds_along_the_face": 0.0, "share_with_under_four_bonds": 0.0}, "largest_force_left_ev_angstrom": 0.152, "quench_ps": 13.8, "structure_from_learned_potential": {"lattice_angstrom": [[11.229, 0.0, 0.0], [0.0, 11.229, 0.0], [0.0, 0.0, 31.384]], "sites_fractional": [["Ge", 0.988, 0.9793, 0.449], ["Ge", 0.2592, 0.2675, 0.4452], ["Ge", 0.0265, 0.5195, 0.4501], ["Ge", 0.2346, 0.7376, 0.4432], ["Ge", 0.519, 0.0174, 0.4444], ["Ge", 0.7403, 0.2389, 0.4426], ["Ge", 0.5025, 0.47, 0.4455], ["Ge", 0.7705, 0.7698, 0.45], ["Ge", 0.369, 0.121, 0.4018], ["Ge", 0.3823, 0.6203, 0.4043], ["Ge", 0.8794, 0.1176, 0.4023], ["Ge", 0.8785, 0.6258, 0.4052], ["Si", 0.127, 0.3833, 0.4016], ["Si", 0.1207, 0.8737, 0.4009], ["Si", 0.6331, 0.3732, 0.3971], ["Si", 0.634, 0.8771, 0.4026], ["Si", 0.2457, 0.9962, 0.3585], ["Si", 0.2533, 0.5013, 0.3585], ["Si", 0.7508, 0.0, 0.3579], ["Si", 0.7548, 0.5039, 0.3585], ["Ge", 0.0019, 0.2525, 0.3594], ["Ge", 0.9986, 0.7492, 0.3577], ["Ge", 0.4989, 0.2486, 0.3574], ["Ge", 0.5041, 0.7525, 0.3599], ["Ge", 0.1264, 0.1236, 0.3131], ["Ge", 0.3736, 0.3764, 0.3131], ["Ge", 0.1264, 0.6236, 0.3131], ["Ge", 0.3736, 0.8764, 0.3131], ["Ge", 0.6264, 0.1236, 0.3131], ["Ge", 0.8736, 0.3764, 0.3131], ["Ge", 0.6264, 0.6236, 0.3131], ["Ge", 0.8736, 0.8764, 0.3131], ["Ge", 0.0014, 0.9986, 0.2673], ["Ge", 0.2486, 0.2514, 0.2673], ["Ge", 0.0014, 0.4986, 0.2673], ["Ge", 0.2486, 0.7514, 0.2673], ["Ge", 0.5014, 0.9986, 0.2673], ["Ge", 0.7486, 0.2514, 0.2673], ["Ge", 0.5014, 0.4986, 0.2673], ["Ge", 0.7486, 0.7514, 0.2673], ["Ge", 0.3736, 0.1236, 0.2226], ["Ge", 0.3736, 0.6236, 0.2226], ["Ge", 0.8736, 0.1236, 0.2226], ["Ge", 0.8736, 0.6236, 0.2226], ["Si", 0.1264, 0.3764, 0.2226], ["Si", 0.1264, 0.8764, 0.2226], ["Si", 0.6264, 0.3764, 0.2226], ["Si", 0.6264, 0.8764, 0.2226], ["Si", 0.2486, 0.9986, 0.1789], ["Si", 0.2486, 0.4986, 0.1789], ["Si", 0.7486, 0.9986, 0.1789], ["Si", 0.7486, 0.4986, 0.1789], ["Ge", 0.0014, 0.2514, 0.1789], ["Ge", 0.0014, 0.7514, 0.1789], ["Ge", 0.5014, 0.2514, 0.1789], ["Ge", 0.5014, 0.7514, 0.1789], ["Ge", 0.1264, 0.1236, 0.1342], ["Ge", 0.3736, 0.3764, 0.1342], ["Ge", 0.1264, 0.6236, 0.1342], ["Ge", 0.3736, 0.8764, 0.1342], ["Ge", 0.6264, 0.1236, 0.1342], ["Ge", 0.8736, 0.3764, 0.1342], ["Ge", 0.6264, 0.6236, 0.1342], ["Ge", 0.8736, 0.8764, 0.1342], ["Ge", 0.0048, 0.9926, 0.0869], ["Ge", 0.2489, 0.2467, 0.0837], ["Ge", 0.0011, 0.4986, 0.0876], ["Ge", 0.2473, 0.7552, 0.0878], ["Ge", 0.4988, 0.999, 0.0866], ["Ge", 0.7536, 0.2478, 0.0897], ["Ge", 0.5004, 0.5026, 0.0875], ["Ge", 0.7486, 0.7528, 0.0851], ["Ge", 0.3711, 0.1089, 0.0357], ["Ge", 0.3715, 0.6255, 0.0411], ["Ge", 0.8668, 0.1142, 0.0429], ["Ge", 0.8816, 0.6259, 0.0405], ["Si", 0.122, 0.3767, 0.0404], ["Si", 0.1545, 0.9001, 0.0424], ["Si", 0.6447, 0.3884, 0.0484], ["Si", 0.6249, 0.8852, 0.0393], ["Si", 0.3645, 0.9973, 0.9651], ["Si", 0.2218, 0.5252, 0.9986], ["Si", 0.7206, 0.0326, 0.9932], ["Si", 0.776, 0.474, 0.9975], ["Ge", 0.9725, 0.2587, 0.9991], ["Ge", 0.035, 0.7582, 0.0036], ["Ge", 0.5268, 0.2498, 0.011], ["Ge", 0.4862, 0.7678, 0.9958], ["O", 0.7088, 0.9398, 0.7094], ["O", 0.1568, 0.7159, 0.8841], ["O", 0.5378, 0.7642, 0.617], ["La", 0.9032, 0.0856, 0.8927], ["O", 0.5805, 0.6508, 0.7929], ["O", 0.7127, 0.2187, 0.8956], ["Zr", 0.4735, 0.2101, 0.6254], ["La", 0.6917, 0.8955, 0.6358], ["O", 0.7603, 0.9772, 0.9479], ["La", 0.0024, 0.2387, 0.5295], ["Zr", 0.6267, 0.4097, 0.7114], ["O", 0.1235, 0.625, 0.98], ["La", 0.9464, 0.7427, 0.8459], ["La", 0.3745, 0.3788, 0.5382], ["O", 0.2635, 0.4757, 0.9516], ["O", 0.462, 0.3932, 0.6046], ["O", 0.0728, 0.3361, 0.6317], ["La", 0.8148, 0.4308, 0.8885], ["Zr", 0.9456, 0.171, 0.731], ["Zr", 0.3772, 0.5728, 0.7064], ["O", 0.7618, 0.3628, 0.6699], ["O", 0.4324, 0.1752, 0.5616], ["O", 0.6713, 0.4136, 0.7744], ["La", 0.6939, 0.2137, 0.8168], ["O", 0.6043, 0.4397, 0.8728], ["La", 0.6562, 0.1161, 0.5385], ["O", 0.2449, 0.4476, 0.693], ["O", 0.6754, 0.5706, 0.5892], ["O", 0.7678, 0.1508, 0.7504], ["O", 0.7579, 0.7881, 0.8799], ["O", 0.482, 0.9838, 0.4979], ["Zr", 0.2475, 0.6515, 0.8287], ["O", 0.5286, 0.0991, 0.8566], ["La", 0.2711, 0.0287, 0.5332], ["O", 0.4249, 0.6108, 0.5526], ["O", 0.9646, 0.4562, 0.496], ["O", 0.134, 0.1198, 0.5814], ["O", 0.7107, 0.5273, 0.9554], ["O", 0.3611, 0.8572, 0.9776], ["O", 0.2527, 0.039, 0.9368], ["O", 0.8617, 0.7732, 0.6409], ["O", 0.7503, 0.5645, 0.7147], ["O", 0.0455, 0.6015, 0.6427], ["O", 0.138, 0.6266, 0.4704], ["O", 0.55, 0.7216, 0.9465], ["Zr", 0.7427, 0.6044, 0.7779], ["Zr", 0.8212, 0.2534, 0.6207], ["La", 0.4379, 0.8154, 0.7732], ["O", 0.3967, 0.266, 0.8863], ["O", 0.9392, 0.5995, 0.9098], ["O", 0.4845, 0.022, 0.937], ["Zr", 0.0862, 0.3294, 0.8306], ["O", 0.0578, 0.0556, 0.4908], ["La", 0.2269, 0.6882, 0.5478], ["O", 0.7834, 0.2776, 0.4953], ["O", 0.3342, 0.613, 0.7726], ["O", 0.9313, 0.1592, 0.6634], ["O", 0.366, 0.9789, 0.7219], ["O", 0.5619, 0.4564, 0.4976], ["O", 0.2897, 0.8092, 0.489], ["O", 0.5274, 0.2608, 0.6877], ["La", 0.7571, 0.492, 0.5253], ["La", 0.4856, 0.5158, 0.9247], ["O", 0.3618, 0.5497, 0.8662], ["O", 0.9588, 0.0054, 0.7535], ["Zr", 0.1203, 0.1724, 0.642], ["O", 0.5399, 0.5372, 0.6743], ["O", 0.9142, 0.2739, 0.8493], ["O", 0.8572, 0.3983, 0.5855], ["O", 0.4189, 0.7448, 0.7046], ["La", 0.5527, 0.074, 0.7226], ["O", 0.1145, 0.5253, 0.8363], ["Zr", 0.0374, 0.7816, 0.6376], ["O", 0.481, 0.2136, 0.7823], ["Zr", 0.109, 0.5593, 0.9104], ["O", 0.6657, 0.932, 0.5638], ["O", 0.2986, 0.2064, 0.6489], ["O", 0.4519, 0.433, 0.738], ["Zr", 0.359, 0.1771, 0.8296], ["O", 0.6375, 0.1517, 0.9828], ["O", 0.5099, 0.0318, 0.6468], ["La", 0.5298, 0.8, 0.5375], ["O", 0.1695, 0.1866, 0.8611], ["O", 0.21, 0.4777, 0.5709], ["O", 0.4828, 0.313, 0.9605], ["O", 0.8278, 0.7725, 0.781], ["O", 0.0849, 0.3863, 0.8984], ["Zr", 0.7841, 0.945, 0.7697], ["O", 0.2903, 0.0242, 0.8083], ["La", 0.4767, 0.4648, 0.8114], ["Zr", 0.1777, 0.4844, 0.6336], ["O", 0.0165, 0.1888, 0.9511], ["O", 0.7794, 0.0253, 0.8303], ["O", 0.0908, 0.8053, 0.5808], ["O", 0.9695, 0.8174, 0.9583], ["O", 0.3432, 0.8715, 0.5717], ["O", 0.2665, 0.3168, 0.8002], ["O", 0.654, 0.2037, 0.6071], ["O", 0.386, 0.8013, 0.8455], ["La", 0.211, 0.9242, 0.8705], ["O", 0.8614, 0.1507, 0.5687], ["O", 0.0126, 0.9364, 0.8644], ["O", 0.1594, 0.7944, 0.8007], ["O", 0.6002, 0.9346, 0.7872], ["O", 0.3207, 0.6136, 0.639], ["O", 0.6229, 0.1359, 0.459], ["La", 0.7809, 0.7469, 0.9481], ["O", 0.8387, 0.5556, 0.8277], ["O", 0.8765, 0.8782, 0.4696], ["O", 0.1479, 0.873, 0.675], ["O", 0.1301, 0.1414, 0.7092], ["O", 0.0188, 0.2874, 0.7703], ["O", 0.8701, 0.3747, 0.9781], ["La", 0.1646, 0.9508, 0.7478], ["Zr", 0.5032, 0.5776, 0.611], ["La", 0.8218, 0.5547, 0.6445], ["O", 0.2234, 0.2426, 0.4999], ["La", 0.5885, 0.8956, 0.8647], ["O", 0.7051, 0.6974, 0.494], ["Zr", 0.5481, 0.1864, 0.9144], ["La", 0.3642, 0.8718, 0.6503], ["O", 0.3778, 0.3721, 0.4576], ["La", 0.3087, 0.2732, 0.7265], ["La", 0.215, 0.2539, 0.9308]]}, "structure_after_r2scan": {"lattice_angstrom": [[11.229, 0.0, 0.0], [0.0, 11.229, 0.0], [0.0, 0.0, 31.384]], "sites_fractional": [["Ge", 0.9852, 0.9802, 0.449], ["Ge", 0.2589, 0.2679, 0.4454], ["Ge", 0.0244, 0.5189, 0.4503], ["Ge", 0.2306, 0.7385, 0.4438], ["Ge", 0.52, 0.0172, 0.4447], ["Ge", 0.7377, 0.2382, 0.4434], ["Ge", 0.4992, 0.4697, 0.4455], ["Ge", 0.7698, 0.7709, 0.4501], ["Ge", 0.3681, 0.1197, 0.4029], ["Ge", 0.3809, 0.623, 0.4055], ["Ge", 0.8771, 0.1189, 0.4026], ["Ge", 0.877, 0.6258, 0.4054], ["Si", 0.1261, 0.3824, 0.4021], ["Si", 0.1191, 0.8742, 0.4012], ["Si", 0.6318, 0.3736, 0.398], ["Si", 0.6337, 0.8778, 0.4028], ["Si", 0.2453, 0.9959, 0.3582], ["Si", 0.2537, 0.5013, 0.3587], ["Si", 0.7507, 0.0003, 0.3575], ["Si", 0.7536, 0.5029, 0.3582], ["Ge", 0.0014, 0.2523, 0.359], ["Ge", 0.9982, 0.749, 0.3574], ["Ge", 0.4984, 0.2478, 0.3576], ["Ge", 0.5038, 0.7526, 0.3596], ["Ge", 0.1264, 0.1236, 0.3131], ["Ge", 0.3736, 0.3764, 0.3131], ["Ge", 0.1264, 0.6236, 0.3131], ["Ge", 0.3736, 0.8764, 0.3131], ["Ge", 0.6264, 0.1236, 0.3131], ["Ge", 0.8736, 0.3764, 0.3131], ["Ge", 0.6264, 0.6236, 0.3131], ["Ge", 0.8736, 0.8764, 0.3131], ["Ge", 0.0014, 0.9986, 0.2673], ["Ge", 0.2486, 0.2514, 0.2673], ["Ge", 0.0014, 0.4986, 0.2673], ["Ge", 0.2486, 0.7514, 0.2673], ["Ge", 0.5014, 0.9986, 0.2673], ["Ge", 0.7486, 0.2514, 0.2673], ["Ge", 0.5014, 0.4986, 0.2673], ["Ge", 0.7486, 0.7514, 0.2673], ["Ge", 0.3736, 0.1236, 0.2226], ["Ge", 0.3736, 0.6236, 0.2226], ["Ge", 0.8736, 0.1236, 0.2226], ["Ge", 0.8736, 0.6236, 0.2226], ["Si", 0.1264, 0.3764, 0.2226], ["Si", 0.1264, 0.8764, 0.2226], ["Si", 0.6264, 0.3764, 0.2226], ["Si", 0.6264, 0.8764, 0.2226], ["Si", 0.2486, 0.9986, 0.1789], ["Si", 0.2486, 0.4986, 0.1789], ["Si", 0.7486, 0.9986, 0.1789], ["Si", 0.7486, 0.4986, 0.1789], ["Ge", 0.0014, 0.2514, 0.1789], ["Ge", 0.0014, 0.7514, 0.1789], ["Ge", 0.5014, 0.2514, 0.1789], ["Ge", 0.5014, 0.7514, 0.1789], ["Ge", 0.1264, 0.1236, 0.1342], ["Ge", 0.3736, 0.3764, 0.1342], ["Ge", 0.1264, 0.6236, 0.1342], ["Ge", 0.3736, 0.8764, 0.1342], ["Ge", 0.6264, 0.1236, 0.1342], ["Ge", 0.8736, 0.3764, 0.1342], ["Ge", 0.6264, 0.6236, 0.1342], ["Ge", 0.8736, 0.8764, 0.1342], ["Ge", 0.0043, 0.9931, 0.0874], ["Ge", 0.249, 0.2474, 0.0847], ["Ge", 0.9995, 0.4993, 0.0889], ["Ge", 0.2459, 0.7565, 0.0886], ["Ge", 0.4969, 0.0013, 0.0873], ["Ge", 0.7524, 0.2476, 0.0905], ["Ge", 0.4982, 0.5047, 0.0883], ["Ge", 0.7474, 0.7532, 0.0862], ["Ge", 0.3689, 0.1115, 0.0365], ["Ge", 0.3689, 0.628, 0.0415], ["Ge", 0.8646, 0.1128, 0.0437], ["Ge", 0.8782, 0.6252, 0.0426], ["Si", 0.1215, 0.3778, 0.0423], ["Si", 0.1555, 0.9025, 0.0426], ["Si", 0.6397, 0.3873, 0.05], ["Si", 0.6246, 0.8874, 0.0409], ["Si", 0.3685, 0.0104, 0.9639], ["Si", 0.2163, 0.5283, 0.0001], ["Si", 0.7157, 0.0354, 0.9938], ["Si", 0.7714, 0.4745, 0.0008], ["Ge", 0.9711, 0.2606, 0.0027], ["Ge", 0.0297, 0.759, 0.0084], ["Ge", 0.5233, 0.2514, 0.012], ["Ge", 0.4844, 0.7729, 0.9976], ["O", 0.6984, 0.9316, 0.7123], ["O", 0.1559, 0.7134, 0.8867], ["O", 0.5308, 0.762, 0.6188], ["La", 0.9076, 0.0861, 0.8959], ["O", 0.5745, 0.6353, 0.7954], ["O", 0.724, 0.2112, 0.8995], ["Zr", 0.4705, 0.2063, 0.6266], ["La", 0.6842, 0.8968, 0.6377], ["O", 0.7536, 0.9783, 0.9487], ["La", 0.0045, 0.2395, 0.5312], ["Zr", 0.6171, 0.4081, 0.7115], ["O", 0.1164, 0.6268, 0.983], ["La", 0.9433, 0.7412, 0.8456], ["La", 0.3729, 0.3769, 0.5391], ["O", 0.2557, 0.479, 0.9527], ["O", 0.4559, 0.3899, 0.6063], ["O", 0.0695, 0.3249, 0.6284], ["La", 0.8204, 0.4246, 0.8947], ["Zr", 0.9449, 0.1629, 0.7313], ["Zr", 0.365, 0.5687, 0.7061], ["O", 0.7539, 0.3604, 0.6706], ["O", 0.4345, 0.1738, 0.5621], ["O", 0.6612, 0.4046, 0.7752], ["La", 0.7127, 0.2237, 0.8175], ["O", 0.5895, 0.3994, 0.8806], ["La", 0.6569, 0.1147, 0.5402], ["O", 0.2305, 0.4451, 0.6929], ["O", 0.666, 0.5724, 0.5884], ["O", 0.7664, 0.1411, 0.7518], ["O", 0.7533, 0.7922, 0.8809], ["O", 0.4835, 0.9776, 0.4975], ["Zr", 0.2419, 0.6532, 0.8284], ["O", 0.5325, 0.1289, 0.8537], ["La", 0.2717, 0.0239, 0.5323], ["O", 0.419, 0.6077, 0.5529], ["O", 0.9633, 0.4564, 0.4964], ["O", 0.1343, 0.1096, 0.5815], ["O", 0.707, 0.525, 0.9582], ["O", 0.3713, 0.8696, 0.9757], ["O", 0.2494, 0.0438, 0.9382], ["O", 0.8539, 0.7718, 0.6428], ["O", 0.7439, 0.5586, 0.7171], ["O", 0.0337, 0.5934, 0.6436], ["O", 0.1338, 0.6274, 0.4703], ["O", 0.5473, 0.7155, 0.9503], ["Zr", 0.7379, 0.5942, 0.7804], ["Zr", 0.8192, 0.2541, 0.622], ["La", 0.4507, 0.8009, 0.7738], ["O", 0.377, 0.2719, 0.8861], ["O", 0.9317, 0.6061, 0.9127], ["O", 0.4825, 0.0481, 0.9348], ["Zr", 0.0764, 0.3325, 0.8313], ["O", 0.0535, 0.0575, 0.4907], ["La", 0.2218, 0.6848, 0.5483], ["O", 0.7826, 0.2777, 0.4956], ["O", 0.3226, 0.6089, 0.7723], ["O", 0.9272, 0.1561, 0.6643], ["O", 0.3626, 0.9695, 0.7262], ["O", 0.5602, 0.4582, 0.4973], ["O", 0.2812, 0.8113, 0.4899], ["O", 0.5221, 0.2581, 0.6885], ["La", 0.7556, 0.4934, 0.5258], ["La", 0.4743, 0.5189, 0.926], ["O", 0.3617, 0.549, 0.8661], ["O", 0.9551, 0.9969, 0.755], ["Zr", 0.1174, 0.1619, 0.6417], ["O", 0.5334, 0.5366, 0.6745], ["O", 0.9055, 0.2737, 0.8494], ["O", 0.8491, 0.402, 0.5871], ["O", 0.4093, 0.7393, 0.7052], ["La", 0.5422, 0.0734, 0.7257], ["O", 0.1077, 0.5236, 0.8405], ["Zr", 0.03, 0.7744, 0.6398], ["O", 0.4518, 0.2113, 0.7789], ["Zr", 0.1013, 0.5603, 0.9122], ["O", 0.6619, 0.9308, 0.5654], ["O", 0.294, 0.1976, 0.6499], ["O", 0.442, 0.4314, 0.7378], ["Zr", 0.3454, 0.1789, 0.83], ["O", 0.6378, 0.1575, 0.9856], ["O", 0.5029, 0.0287, 0.6495], ["La", 0.5296, 0.7959, 0.5386], ["O", 0.1516, 0.1914, 0.8634], ["O", 0.2041, 0.4735, 0.57], ["O", 0.4741, 0.3194, 0.9628], ["O", 0.8161, 0.7658, 0.7829], ["O", 0.0605, 0.3889, 0.9021], ["Zr", 0.7798, 0.9416, 0.77], ["O", 0.2729, 0.0254, 0.8128], ["La", 0.4648, 0.4523, 0.8116], ["Zr", 0.1671, 0.4784, 0.6328], ["O", 0.0131, 0.1886, 0.9552], ["O", 0.7799, 0.023, 0.8333], ["O", 0.0855, 0.7952, 0.5835], ["O", 0.9578, 0.8237, 0.9657], ["O", 0.3388, 0.8694, 0.5721], ["O", 0.2525, 0.3194, 0.8019], ["O", 0.6532, 0.1957, 0.6097], ["O", 0.3611, 0.7934, 0.8405], ["La", 0.2071, 0.9185, 0.8742], ["O", 0.8612, 0.1531, 0.5698], ["O", 0.0087, 0.9285, 0.8707], ["O", 0.131, 0.7839, 0.8028], ["O", 0.5988, 0.9383, 0.791], ["O", 0.311, 0.6081, 0.6386], ["O", 0.6207, 0.1363, 0.4604], ["La", 0.7778, 0.7448, 0.9481], ["O", 0.828, 0.5416, 0.8313], ["O", 0.8754, 0.8785, 0.4703], ["O", 0.1421, 0.866, 0.6766], ["O", 0.1249, 0.1328, 0.7102], ["O", 0.0102, 0.2823, 0.7713], ["O", 0.8681, 0.3763, 0.9826], ["La", 0.1622, 0.9391, 0.7506], ["Zr", 0.4948, 0.5767, 0.6116], ["La", 0.8087, 0.5558, 0.6454], ["O", 0.223, 0.2405, 0.4998], ["La", 0.6096, 0.9296, 0.8667], ["O", 0.7033, 0.7, 0.4942], ["Zr", 0.5489, 0.2197, 0.9103], ["La", 0.3567, 0.8706, 0.6515], ["O", 0.3731, 0.3758, 0.4582], ["La", 0.2943, 0.2705, 0.7272], ["La", 0.2075, 0.2576, 0.9311]]}, "definitions": "The barrier for holes is the channel's valence edge less the insulator's, and that for electrons is the insulator's conduction edge less the channel's. By our own rule, the glass's valence edge passes over one filled level for every 20 anions, which in oxides usually puts it 0.2 to 0.7 eV under the highest, and with nitrogen can put it further. Its conduction edge passes over up to as many empty levels that are spread over fewer than ten atoms.", "run_times": ["r²SCAN and HSE06 on the channel's crystal in our DFT code (8 atoms): 227 s on 16 vCPUs (AMD EPYC).", "melt, quench and vibrations of the glass with PET-MAD, 6 runs (100 atoms): 2,197 to 2,716 s each on 4 vCPUs (AMD EPYC).", "r²SCAN relaxation of the glass in our DFT code, 6 runs (100 atoms): 167 to 1,066 s each on 16 vCPUs (AMD EPYC, Intel Xeon).", "levels of the glass in our DFT code, once with HSE06 and twice with dielectric-dependent PBE0, 6 runs (100 atoms): 274 to 711 s each on 16 vCPUs (AMD EPYC, Intel Xeon).", "melt and quench of the insulator on the channel with PET-MAD, 10 runs (212 atoms): 461 to 1,265 s each on 16 vCPUs (AMD EPYC, Intel Xeon).", "r²SCAN relaxation of the stack in our DFT code, 10 runs (212 atoms): 205 to 737 s each on 16 vCPUs (AMD EPYC, Intel Xeon)."]}